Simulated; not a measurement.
{"formula": "Sr3RhP2", "space_group": "Pnma", "property": "relaxed structure and formation energy", "method": {"name": "r²SCAN+rVV10", "program": "dft"}, "notes": ["A learned potential took the relaxation's first steps, and DFT finished it. No distortion of lower symmetry was looked for, except any that an order of spins or orbitals brings, so the crystal may be unstable against one.", "The hull is built from a list of measured and predicted phases of these elements, in the same method. Most of those were relaxed by a learned potential and then loosely by DFT, which in a few left the potential's cell as it was.", "In our tests the cohesive energies of 22 transition metals missed by 0.4 eV per atom on average, and a compound carries its elements' errors in proportion.", "The states at the Fermi level are averaged over about 0.1 eV.", "A label such as Sr1 counts that element's sites, in the structure's order.", "The formation energy is relative to fcc Sr (ferromagnetic in r²SCAN+rVV10, unlike the real metal; the moments lower that metal by about 8 meV per Sr atom), fcc Rh and black P (measured enthalpies usually start from red P or else from white P, which lies higher).", "Our list of phases has no other structure of this formula, so none was compared."], "values": {"formation_energy_eV_per_atom": -1.042, "energy_above_hull_meV_per_atom": 82, "cohesive_energy_eV_per_atom": 4.17, "band_gap_eV": 0.0, "states_at_fermi_level_per_eV_per_atom": 0.37, "unenhanced_sommerfeld_coefficient_mJ_per_K2_per_mol_of_atoms": 0.87, "density_g_per_cm3": 4.63, "volume_Å3_per_atom": 25.56, "magnetic_order": "none", "dimensions_of_bonding": 3, "is_polar": false, "nearest_neighbours_Å": {"Rh–P": 2.45, "Sr–Rh": 3.01, "Sr–P": 3.05}, "neighbours": {"Sr1": "1 Rh at 3.02 Å, 5 P (2 at 3.17, 2 at 3.19 and 1 at 3.35 Å) and 5 Sr (1 at 3.85 and 4 at 3.92 Å)", "Sr2": "2 Rh at 3.01 Å, 4 P (2 at 3.05 and 2 at 3.12 Å) and 5 Sr (1 at 3.72, 2 at 3.85 and 2 at 3.92 Å)", "Sr3": "5 P (1 at 3.08, 2 at 3.14 and 2 at 3.24 Å), 3 Rh (1 at 3.10 and 2 at 3.17 Å) and 6 Sr (1 at 3.72, 2 at 3.73 and 3 at 3.85 Å)", "Rh": "3 P (2 at 2.45 and 1 at 2.52 Å) and 6 Sr at 3.01 to 3.17 Å [RhP₃ trigonal plane]", "P1": "1 Rh at 2.52 Å and 7 Sr at 3.05 to 3.35 Å", "P2": "2 Rh at 2.45 Å (120° apart) and 7 Sr at 3.08 to 3.24 Å"}, "lowest_mixture_of_other_formulas": [{"formula": "Sr5P3", "space_group": "P6_3/mcm", "share_of_atoms": 0.571, "formation_energy_eV_per_atom": -1.217, "structure_is_by_analogy": true}, {"formula": "SrRhP", "space_group": "P2_13", "share_of_atoms": 0.357, "formation_energy_eV_per_atom": -1.147, "structure_is_by_analogy": true}, {"formula": "SrRh2", "space_group": "Fd-3m", "share_of_atoms": 0.071, "formation_energy_eV_per_atom": -0.263, "structure_is_from": "the Materials Project"}], "energy_above_that_mixture_meV_per_atom": 82}, "structure": {"cell": {"a": 11.822, "b": 4.242, "c": 12.234}, "sites": [["Sr", "4c", 0.0634, 0.25, 0.1199], ["Sr", "4c", 0.2025, 0.25, 0.8006], ["Sr", "4c", 0.3815, 0.25, 0.0508], ["Rh", "4c", 0.1266, 0.25, 0.3589], ["P", "4c", 0.2995, 0.25, 0.4795], ["P", "4c", 0.4665, 0.25, 0.8129]], "relaxed_in": "r²SCAN+rVV10", "before_relaxation": {"source": "a calculated one from the Alexandria database", "space_group": "Pnma", "cell": {"a": 11.912, "b": 4.266, "c": 12.396}, "sites": [["Sr", "4c", 0.0647, 0.25, 0.1194], ["Sr", "4c", 0.2003, 0.25, 0.8022], ["Sr", "4c", 0.3813, 0.25, 0.0494], ["Rh", "4c", 0.1266, 0.25, 0.3581], ["P", "4c", 0.2993, 0.25, 0.4782], ["P", "4c", 0.4658, 0.25, 0.8119]]}}, "notes_on_the_results": {"notes": ["Through its 5 P, Sr1 shares edges with 9 Sr and 1 Rh, and corners with 12 Sr (Sr–P–Sr 82 to 151°) and 5 Rh. Through its 4 P, Sr2 shares a face with 1 Sr, edges with 3 Sr and 2 Rh, and corners with 15 Sr (Sr–P–Sr 75 to 151°) and 2 Rh. Through its 5 P, Sr3 shares a face with 1 Sr, edges with 6 Sr and 3 Rh, and corners with 15 Sr (Sr–P–Sr 75 to 151°) and 2 Rh. Through its 3 P, Rh shares edges with 6 Sr, and corners with 9 Sr and 2 Rh (Rh–P–Rh 120°).", "No lower state came from starting with parallel or opposed spins."], "on_the_method": {"known_error": "On compounds with a large volume per atom in our tests, it missed measured formation enthalpies by 0.06 eV per atom and volumes by 1.7% on average. Its competing phases and elements may have used any of our builds. Put on one zero, their energies agreed within 0.13 meV per atom in nine of ten, but about one magnetic run in fifty ended in another state."}}, "run_times": {"relaxation_and_ground_state": ["The learned potential PET-MAD, first guess at the structure, which DFT may not use (24 atoms): 11 s on 4 vCPUs (AMD EPYC).", "r²SCAN+rVV10 single point, 10 runs: from 12 s (24 atoms, 48 k-points, spin-polarised, light settings) to 42 s (48 atoms, 24 k-points, spin-polarised, light settings) on 16 vCPUs, summing to 4.0 min.", "r²SCAN+rVV10 relaxation (24 atoms, 84 k-points, 6 steps): 53 s on 16 vCPUs (Intel Xeon).", "r²SCAN+rVV10 single point with band energies (24 atoms, 84 k-points, bands at 94 k-points): 36 s on 16 vCPUs (Intel Xeon).", "Together these used 89 vCPU-minutes."]}}